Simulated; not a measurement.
{"formula": "RbLiCd3O4", "space_group": "Cm", "property": "effective masses", "method": {"name": "r²SCAN without spin–orbit coupling or phonons, as the bare bands' conductivity masses, averaged over each edge's carriers at 300 K", "program": "The DFT code and BoltzTraP2 26.3.1"}, "notes": ["A carrier's mass is the harmonic mean over directions.", "The distance to the next band is the least at one k-point, among the states within 0.1 eV of the edge.", "The remaining notes are on the crystal's structure and ground state.", "The gap of an oxide of Zn, Cd, In or tetravalent Sn in r²SCAN is often half the real one."], "caution": "Some of these results are doubtful; see the notes after them.", "values": {"electron_mass_mₑ": 0.28, "electron_masses_by_direction_mₑ": {"at 8° from the normal to the bc plane": 0.26, "along b": 0.28, "at 8° from c": 0.31}, "electron_density_of_states_mass_mₑ": 0.27, "effective_density_of_conduction_states_at_300_K_per_cm3": 3.6e+18, "conduction_bottom_at": "Γ", "distance_to_the_next_conduction_band_eV": 3.79, "hole_mass_mₑ": 3.3, "hole_masses_by_direction_mₑ": {"at 2° from the normal to the bc plane": 2.9, "along b": 3.2, "at 2° from c": 4.1}, "hole_density_of_states_mass_mₑ": 4.1, "effective_density_of_valence_states_at_300_K_per_cm3": 2.1e+20, "valence_top_at": "Γ", "distance_to_the_next_valence_band_eV": 0.01}, "structure": {"cell": {"a": 11.984, "b": 3.688, "c": 8.638, "beta": 133.1}, "sites": [["Rb", "2a", 0, 0, 0], ["Li", "2a", 0.2121, 0, 0.6293], ["Cd", "2a", 0.3856, 0, 0.2429], ["Cd", "2a", 0.6383, 0, 0.8055], ["Cd", "2a", 0.7942, 0, 0.4714], ["O", "2a", 0.2726, 0, 0.9043], ["O", "2a", 0.4016, 0, 0.6608], ["O", "2a", 0.6278, 0, 0.5107], ["O", "2a", 0.7551, 0, 0.1882]], "relaxed_in": "r²SCAN", "starting_structure": "a calculated one, made by putting other elements into a structure from the Materials Project or the Crystallography Open Database and relaxing it with the learned potential PET-OMat"}, "ground_state": {"method": "r²SCAN", "program": "dft", "energy_above_hull_meV_per_atom": 3, "magnetic_order": "none"}, "notes_on_the_results": {"notes": ["The gap of these bands, 1.21 eV, is well under HSE06's with spin–orbit coupling, 2.10, so a light band's mass is probably too light."], "on_the_method": {"known_error": "We have no test on bands as narrow as its holes', whose masses depend strongly on the functional, and whose real carriers often hop as small polarons."}}, "run_times": {"this_property": ["r²SCAN single point with band energies, 2 runs (9 atoms, 72 k-points): 32 s (bands at 159 k-points) and 36 s (bands at 104 k-points) on 4 vCPUs (Intel Xeon).", "r²SCAN single point with band energies, 3 runs (9 atoms, 72 k-points): from 11 s (bands at 279 k-points) to 29 s (bands at 320 k-points) on 16 vCPUs, summing to 55 s.", "BoltzTraP2, band interpolation and Boltzmann transport (9 atoms, 5 bands, 518 irreducible k-points): 10 s on 4 vCPUs (AMD EPYC).", "Together these used 20 vCPU-minutes."]}}